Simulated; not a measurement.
{"property": "XPS core-level shifts at a defect", "host": "hafnon, HfSiO₄", "formula": "HfSiO4", "space_group": "I4_1/amd", "defect": "N on a site of O next to Si on a site of Hf", "symbol": "N_O–Si_Hf(-1)", "charge": -1, "series": ["Core-level shifts of N in hafnon, HfSiO₄", "Core-level shifts of the host's atoms around a guest on a site of O next to Si on a site of Hf in hafnon, HfSiO₄"], "method": "Every value is calculated by DFT, and not measured, in the plane-wave PAW program VASP 6.6.1. The cell has 180 sites, on a lattice from r²SCAN in our DFT code, with one mean-value k-point, a cutoff of 410 eV and the PAW files Hf_sv_GW, N, O and Si_GW. The start is the lowest state of this charge in an earlier search of many sites, shapes and spins, in r²SCAN and HSE06. Its relaxation is in the meta-GGA r²SCAN, as a closed shell. That state's bonds, charges and core levels are used to choose at most three atoms, within 5.5 Å of the defect. On that structure, r²SCAN, the screened hybrid HSE06 and the GGA PBEsol give each one's binding energy as the difference of two total energies (ΔSCF), without and with a whole core hole. Its electron leaves the cell, the valence electrons relax, and the atoms and the other core electrons are held. The hole has no spin, and there is no spin–orbit coupling. Such an energy holds a constant of the PAW file, so only its shift is given, from a reference in the same supercell. Our own code aligns each cell with the perfect one by its far atoms' core levels, and takes out the potential of a charged defect's images, as Kumagai and Oba's point charges (Phys. Rev. B 89, 195205) in the crystal's calculated static permittivity. Bader charges are from critic2, with the smooth valence density summed in the whole density's basins, so they can differ from all-electron ones. The warm-ups start from neutral atoms' density, which in a charged cell draws a harmless warning from VASP's mixer (BRMIX).", "definitions": "A positive shift is to a higher binding energy. It's that between two peaks of one sample, with one Fermi level, in the limit of few defects. A defect that moves the Fermi level also moves all the peaks together, which isn't counted. A charged defect's own potential is counted, with no screening by free carriers or by a nearby defect of the other sign. The initial-state part is from the Kohn–Sham core level in the ground state, and the screening part is the rest, which is negative where the electrons screen the hole better than at the reference. The final state is the one that an SCF with a closed shell reached, and there are no satellites, widths or intensities. Few atoms lie beside a dilute defect, so a shift doesn't show that its peak could be seen. A small v is a vacancy.", "lab_check": "This method missed its lab check, whose mark was a mean miss of 25%. On 36 shifts of a host's atom with one or two known bonds changed, r²SCAN's mean miss was 0.63 eV, or 56% of the measured shifts' mean size (59% in HSE06 and 52% in PBEsol). Of the 34 that were measured at 0.3 eV or more, it gave 33 the right sign and 1 almost no shift, but it gave the smaller shift of Si–H in silicon the wrong sign. All are lines of O, C, Si, Ge or As, so no metal's line was checked, and none was measured at a lone defect in a bulk crystal. They are of the same bond at a surface, at an interface or in a film, where its strain, screening and charge differ. Our shift was too large in 13 of the 14 where our defect was charged (mostly O–H), and too small in 15 of the 22 where it was neutral. On 6 shifts between two forms of a guest, mostly in heavily doped or implanted samples, r²SCAN's mean miss was 2.55 eV (89%), with every sign right. Most of that miss is from two shifts in SiO₂ between forms of opposite charge, which it made about 2.5 times too large.", "known_error": "In our tests in r²SCAN, a cell about twice as large moved 35 shifts at 16 charged defects by a mean 0.02 eV (1.5% of their mean size) and at most 0.08, and 12 shifts at 6 neutral ones by a mean 0.04 eV (6%) and at most 0.15, at a deep defect in silicon. A cutoff of 600 eV with harder PAW files for the light elements moved 20 shifts by a mean 0.01 eV (0.7%). Like atoms' core levels in the perfect cells differ by up to 0.04 eV, and mostly by under 0.01, so a shift of under 0.1 eV means little. Searching 61 defects again, with three times the random moves, found a lower state at 7 of their 183 stable charges (4%).", "notes": ["In our tests on a few gas molecules, the frozen core of this PAW file for Si made Si 2p shifts about 10% larger than all-electron ΔSCF's in PySCF with bonds to F or Cl, and about 20% with bonds to O."], "lines": [{"line": "N 1s", "atom": "N2", "which": "the defect's own N", "neighbours_in_r²SCAN": "2 Si at 1.67 to 1.71 Å and 1 Hf at 2.23 Å", "Bader_charge_in_r²SCAN_e": -2.09, "against": "the line of N_O(-1) in the same crystal", "shift_eV": {"r²SCAN": 0.91, "HSE06": 0.91, "PBEsol": 0.86}, "agreement_between_methods": "The three methods agree on the sign. They span 0.05 eV, or 6% of their mean size.", "parts_in_r²SCAN_eV": {"initial_state": 0.75, "screening": 0.16}, "alignment_and_images_included_in_r²SCAN_eV": -0.04, "reference_sites_in_r²SCAN": [{"neighbours": "1 Si at 1.64 Å and 2 Hf at 2.02 to 2.14 Å", "Bader_charge_e": -1.89}]}, {"line": "Si 2p", "atom": "Si1", "which": "part of the defect itself, on no site of Si's own or sharing one", "neighbours_in_r²SCAN": "1 N at 1.71 Å, 4 O at 1.74 to 2.06 Å and 1 Si at 2.61 Å", "Bader_charge_in_r²SCAN_e": 3.14, "against": "the line of Si in the perfect crystal", "shift_eV": {"r²SCAN": 1.16, "HSE06": 1.26, "PBEsol": 1.07}, "agreement_between_methods": "The three methods agree on the sign. They span 0.19 eV, or 16% of their mean size.", "parts_in_r²SCAN_eV": {"initial_state": 1.6, "screening": -0.44}, "alignment_and_images_included_in_r²SCAN_eV": -0.32, "reference_sites_in_r²SCAN": [{"neighbours": "4 O at 1.62 Å", "Bader_charge_e": 3.19}]}, {"line": "O 1s", "atom": "O4", "which": "the O whose bonds the defect changes most, or one of several such, which is on or near a site of its own, 1.7 Å from the nearest part of the defect", "neighbours_in_r²SCAN": "2 Si at 1.64 to 1.74 Å and 1 Hf at 2.17 Å", "Bader_charge_in_r²SCAN_e": -1.59, "against": "the line of O in the perfect crystal", "shift_eV": {"r²SCAN": 0.83, "HSE06": 0.83, "PBEsol": 0.78}, "agreement_between_methods": "The three methods agree on the sign. They span 0.05 eV, or 6% of their mean size.", "parts_in_r²SCAN_eV": {"initial_state": 0.53, "screening": 0.3}, "alignment_and_images_included_in_r²SCAN_eV": -0.31, "reference_sites_in_r²SCAN": [{"neighbours": "1 Si at 1.62 Å and 2 Hf at 2.12 to 2.26 Å", "Bader_charge_e": -1.48}]}], "structure_in_r²SCAN": {"shape": "One Si lies 0.69 Å from an 8-fold site of Hf, with 1 N at 1.71 Å, 4 O at 1.74 to 2.06 Å and 1 Si at 2.61 Å. One N lies on a 3-fold site of O, with 2 Si at 1.67 to 1.71 Å and 1 Hf at 2.23 Å. Those two atoms are 1.71 Å apart.", "largest_force_eV_per_Å": 0.04, "triplet_above_the_closed_shell_at_this_structure_and_k_point_eV": 4.5, "nearest_and_most_shifted_atoms": {"columns": "atom, x, y and z (Å from the defect's middle), Bader charge (e), and initial-state shift (eV; Hf 4f, N 1s, O 1s and Si 2p) from its own site in the perfect crystal, or for one of the defect's own atoms from its reference", "rows": ["Si1 -0.001 0.755 0.406 +3.14 +1.60", "N2 0.001 -0.754 -0.406 -2.09 +0.75", "Si3 0.002 -1.943 -1.576 +3.15 -0.56", "O4 0.000 -0.059 1.944 -1.59 +0.53", "O5 -1.777 1.111 0.352 -1.59 +0.18", "O6 1.777 1.110 0.351 -1.59 +0.18", "O7 0.000 2.298 1.768 -1.53 -0.02", "Hf8 0.004 -2.145 1.335 +2.68 -0.54", "O9 0.004 -3.265 -0.572 -1.47 -0.39", "Si10 0.001 1.221 2.973 +3.19 +0.02", "O11 -0.003 3.251 -0.510 -1.47 -1.17", "O12 -2.091 -2.164 0.970 -1.48 -0.31", "O13 2.102 -2.163 0.969 -1.48 -0.31", "O14 1.205 -2.050 -2.704 -1.47 -0.43", "O15 -1.203 -2.052 -2.707 -1.47 -0.40", "O16 -1.315 1.191 -2.252 -1.47 -1.22", "O17 1.314 1.194 -2.252 -1.47 -1.22", "Si18 -0.001 1.188 -3.144 +3.20 -0.88", "Si19 -0.004 4.410 -1.622 +3.17 -0.56"]}, "references": {"N_O(-1)": "One N lies on a 3-fold site of O, with 1 Si at 1.64 Å and 2 Hf at 2.02 to 2.14 Å."}, "primitive_cell_Å": ["3.2906 3.2906 2.9854", "-3.2906 -3.2906 2.9854", "3.2906 -3.2906 -2.9854"], "supercell_matrix": [[3, 1, 1], [-1, 0, 2], [-2, -3, -2]], "nearest_image_Å": 13.7}, "run_times": ["r²SCAN relaxation in VASP, with core levels and a triplet's single point, 2 runs (180 atoms): 1,528 to 1,716 s each on 16 vCPUs (Intel Xeon).", "r²SCAN relaxation of the perfect cell in VASP, with core levels (180 atoms): 632 s on 16 vCPUs (AMD EPYC).", "r²SCAN single point in VASP, and its Bader charges in critic2, 3 runs (180 atoms): 367 to 599 s each on 16 vCPUs (AMD EPYC, Intel Xeon).", "r²SCAN single points without a core hole and with each, in VASP, from a semilocal warm-up, 4 runs (180 atoms): 564 to 1,359 s each on 16 vCPUs (AMD EPYC).", "HSE06 single point without a core hole, in VASP, from a semilocal warm-up, 3 runs (180 atoms): 1,970 to 2,858 s each on 16 vCPUs (AMD EPYC).", "HSE06 single point with a core hole, in VASP, from a semilocal warm-up, 6 runs (180 atoms): 2,060 to 3,592 s each on 16 vCPUs (AMD EPYC, Intel Xeon).", "PBEsol single points without a core hole and with each, in VASP, from a semilocal warm-up, 4 runs (180 atoms): 499 to 1,340 s each on 16 vCPUs (AMD EPYC).", "PBEsol single point without a core hole, in VASP, from a semilocal warm-up (180 atoms): 259 s on 16 vCPUs (AMD EPYC)."]}